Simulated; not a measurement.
{"formula": "Ba2Zn4Al3Sn", "space_group": "P-4m2", "property": "Mössbauer parameters", "of": {"nucleus": "119Sn"}, "method": {"name": "r²SCAN", "program": "dft", "known_error": "In our tests its isomer shifts missed 27 measured ones by 0.12 mm/s on average, and its splittings were typically a quarter off, and too large for tin(II)."}, "notes": ["The parameters are for atoms at rest. Velocities are for the γ ray of 23.87 keV. The splitting has the sign of eQVzz, for the excited level's tabulated quadrupole moment Q of −132 mb (Stone, IAEA, INDC(NDS)-0833, 2021).", "The isomer shift is against CaSnO₃ or SnO₂, from the density at the nucleus by a straight line that is fitted to the measured shifts of 27 sites. How well it ranks similar crystals hasn't been tested.", "Spin–orbit coupling is left out, which can move the gradients at and beside Sn. In our tests it moved some heavy elements' by next to nothing, and Bi's in Bi₂Se₃ by over half."], "values": {"sites": {"Sn": {"isomer_shift_mm_per_s": 2.03, "quadrupole_splitting_mm_per_s": 1.17, "Vzz_1e21_V_per_m2": -14.1, "asymmetry": 0, "Vzz_axis": "along c"}}}, "structure": {"cell": {"a": 4.554, "c": 11.189}, "sites": [["Ba", "2g", 0, 0.5, 0.2435], ["Zn", "1a", 0, 0, 0], ["Zn", "1b", 0.5, 0.5, 0], ["Zn", "2g", 0, 0.5, 0.6419], ["Al", "1c", 0.5, 0.5, 0.5], ["Al", "2g", 0, 0.5, 0.8801], ["Sn", "1d", 0, 0, 0.5]], "relaxed_in": "r²SCAN", "starting_structure": "a calculated one from the Alexandria database"}, "ground_state": {"method": "r²SCAN", "program": "dft", "energy_above_hull_meV_per_atom": 74, "magnetic_order": "none"}, "notes_on_the_results": {"notes": ["By Löwdin's projections, Sn's valence shell holds 1.48 s and 3.10 p electrons, of which the p orbital along the axis of Vzz holds 1.17 electrons, and the two across it 0.97 each on average. These counts move charge from anions to cations, so they compare only between sites with like neighbours, and to about 0.03 electron. In our tests such counts followed large changes of a gradient, but not always those of about 10%. In a few test crystals an s electron was worth about +3.6 mm/s of shift, and a p electron −0.4."]}, "run_times": {"this_property": ["r²SCAN single point with electric field gradients (10 atoms, 1,620 k-points): 24 s on 16 vCPUs (AMD EPYC).", "r²SCAN single point with electric field gradients (10 atoms, 784 k-points): 53 s on 4 vCPUs (Intel Xeon).", "r²SCAN single point (10 atoms, 384 k-points): 31 s on 4 vCPUs (Intel Xeon).", "Together these used 12 vCPU-minutes."]}}